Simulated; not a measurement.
{"formula": "MnS2", "space_group": "Pmn2_1", "property": "relaxed structure and formation energy", "method": {"name": "r²SCAN+rVV10", "program": "dft", "known_error": "On layered crystals in our tests, it missed measured formation enthalpies by 0.08 eV per atom and volumes by 1.9% on average. Its competing phases and elements may have used any of our builds. Put on one zero, their energies agreed within 0.13 meV per atom in nine of ten, but about one magnetic run in fifty ended in another state."}, "notes": ["A learned potential took the relaxation's first steps, and DFT finished it. No distortion of lower symmetry was looked for, except any that an order of spins or orbitals brings, so the crystal may be unstable against one.", "The hull is built from a list of measured and predicted phases of these elements, in the same method. Most of those were relaxed by a learned potential and then loosely by DFT, which in a few left the potential's cell as it was.", "In our tests the cohesive energies of 22 transition metals missed by 0.4 eV per atom on average, and a compound carries its elements' errors in proportion.", "A label such as Mn1 counts that element's sites, in the structure's order.", "Its gap is called direct or indirect in the zone of the magnetic cell, which is twice as large as the crystal's primitive cell and folds its bands.", "Without a U, the gap in r²SCAN+rVV10 of a compound with moments on an open d shell can be several times too narrow.", "r²SCAN+rVV10 can choose the wrong magnetic order, or give one to a crystal that really has none."], "caution": "Some of these results are doubtful; see the notes after them.", "values": {"formation_energy_eV_per_atom": -0.801, "energy_above_hull_meV_per_atom": 0, "cohesive_energy_eV_per_atom": 4.01, "band_gap_eV": 0.54, "gap_is_direct": false, "least_direct_gap_eV": 0.57, "density_g_per_cm3": 3.61, "volume_Å3_per_atom": 18.27, "magnetic_order": "antiferromagnetic", "kind_of_order_is_decided_in_this_method": true, "net_moment_μB_per_formula_unit": 0.0, "dimensions_of_bonding": 2, "is_polar": true, "nearest_neighbours_Å": {"Mn–S": 2.33}, "neighbours": {"Mn1": "6 S (3 at 2.33 and 3 at 2.34 Å) [MnS₆ octahedron]", "Mn2": "6 S (3 at 2.33 and 3 at 2.34 Å) [MnS₆ octahedron]", "S1": "3 Mn at 2.34 Å", "S2": "3 Mn (1 at 2.33 and 2 at 2.34 Å)", "S3": "3 Mn (2 at 2.33 and 1 at 2.34 Å)", "S4": "3 Mn at 2.33 Å"}, "shortest_distances_of_other_pairs_Å": {"Mn–Mn": 3.28}, "lowest_mixture_of_other_formulas": [{"formula": "Mn3S4", "space_group": "P-1", "share_of_atoms": 0.778, "formation_energy_eV_per_atom": -0.967, "structure_is_by_analogy": true}, {"formula": "S", "share_of_atoms": 0.222}], "energy_above_that_mixture_meV_per_atom": -48}, "measured": ["Measured on MnS2 (Pa-3): band gap 2.0 eV (approximate value quoted from Zhou et al.).", "Measured on MnS2 (hauerite, Pa-3): density 3.46 g/cm³ (from specific gravity).", "Measured on MnS2 (hauerite, Pa-3): density 3.5 g/cm³ (specific gravity of mineral).", "Measured on MnS2 (Pa-3): formation enthalpy -224 kJ/mol (298 K).", "Measured on MnS2 (hauserite, Pa-3): formation enthalpy -223.8 kJ/mol (298.15 K).", "Measured on MnS2 (hauserite, Pa-3): formation enthalpy -223.8 kJ/mol, or -0.7732 eV/atom (298.15 K).", "Measured on MnS2 (Pa-3): volume 18.76 Å³/atom (diffraction)."], "structure": {"cell": {"a": 3.345, "b": 5.75, "c": 11.4}, "sites": [["Mn", "2a", 0, -0.0768, 0], ["Mn", "2a", 0, 0.5852, 0.4989], ["S", "2a", 0, 0.2465, 0.3856], ["S", "2a", 0, 0.2535, 0.8812], ["S", "2a", 0, 0.5844, 0.113], ["S", "2a", 0, 0.9153, 0.6174]], "relaxed_in": "r²SCAN+rVV10", "before_relaxation": {"source": "a calculated one from the Open Quantum Materials Database", "space_group": "Pmn2_1", "cell": {"a": 3.163, "b": 5.389, "c": 12.258}, "sites": [["Mn", "2a", 0, 0.0248, 0], ["Mn", "2a", 0, 0.581, 0.4929], ["S", "2a", 0, 0.1956, 0.4026], ["S", "2a", 0, 0.3039, 0.8707], ["S", "2a", 0, 0.6394, 0.0903], ["S", "2a", 0, 0.8597, 0.6223]]}}, "notes_on_the_results": {"notes": ["The crystal's relaxation moved far from the starting structure.", "Through its 6 S, each Mn shares edges with 6 Mn.", "The strongest bonds, judged by their lengths, form layers, and the shortest contact between those is S–S at 3.58 Å.", "The formation energy is relative to antiferromagnetic δ-Mn (lower in r²SCAN+rVV10 than its usual form) and orthorhombic S₈.", "Another structure of this formula, one built by analogy with a form of VS₂, in space group P-3m1, lies 1 meV per atom above the crystal, which counts as a tie, and has nearly the same volume."]}, "run_times": {"relaxation_and_ground_state": ["The learned potential PET-OMat, first guess at the structure, which DFT may not use (12 atoms): 8 s on 4 vCPUs (Intel Xeon).", "r²SCAN+rVV10 single point, 2 runs (12 atoms): 22 s (160 k-points, light settings) and 35 s (48 k-points, spin-polarised) on 4 vCPUs (Intel Xeon).", "r²SCAN+rVV10 single point, 41 runs (spin-polarised, light settings): from 4 s (12 atoms, 160 k-points) to 34 s (24 atoms, 80 k-points) on 16 vCPUs, summing to 11 min.", "r²SCAN+rVV10 relaxation (12 atoms, 180 k-points, spin-polarised, 11 steps): 8.7 min on 16 vCPUs (Intel Xeon).", "r²SCAN+rVV10 relaxation, 19 runs (spin-polarised): from 9 s (12 atoms, 80 k-points, 6 steps) to 2.1 min (24 atoms, 108 k-points, 10 steps) on 16 vCPUs, summing to 12 min.", "r²SCAN+rVV10 single point with band energies, 2 runs (24 atoms, 108 k-points, spin-polarised): 42 s (bands at 10 k-points) and 66 s (bands at 62 k-points) on 16 vCPUs (Intel Xeon).", "Together these used 9.1 vCPU-hours."]}}